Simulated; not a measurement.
{"formula": "RbCuMoBr6", "space_group": "C2", "property": "refractive index and optical absorption", "method": {"name": "r²SCAN+U+rVV10 by independent particles, moved to HSE06's gap, without excitons, local fields, phonons or spin–orbit coupling", "program": "dft", "known_error": "We have no test on magnets, and in our tests on 54 other crystals with direct gaps over 1.2 eV, it missed the refractive index measured below the gap by 3% on average."}, "notes": ["The onsets share the error of HSE06's gap. In our tests on 44 magnetic insulators of 3d metals, HSE06 missed the measured gap, mostly an edge of absorption, by 0.7 eV on average, and was usually too wide.", "The remaining notes are on the crystal's structure and ground state.", "r²SCAN binds monovalent Cu in halides too weakly against divalent Cu and the metal, by 0.3 to 0.5 eV for each Cu atom in our tests against measurement. So it makes the real CuCl, CuBr and CuI unstable, and halides with less Cu too stable.", "r²SCAN+U+rVV10 can choose the wrong magnetic order, or give one to a crystal that really has none."], "caution": "Some of these results are doubtful; see the notes after them.", "structure": {"cell": {"a": 6.898, "b": 11.205, "c": 7.63, "beta": 93.26}, "sites": [["Rb", "2a", 0, 0, 0], ["Cu", "2b", 0, 0.6882, 0.5], ["Mo", "2b", 0, 0.3505, 0.5], ["Br", "4c", 0.1341, 0.5299, 0.6949], ["Br", "4c", 0.1724, 0.2035, 0.719], ["Br", "4c", 0.1826, 0.8412, 0.6732]], "relaxed_in": "r²SCAN+U+rVV10 (U = 2.7 eV on Mo)", "starting_structure": "a calculated one from the Alexandria database"}, "values": {"refractive_index_at_long_wavelengths": 1.97, "electronic_permittivity": 3.89, "refractive_index_at_589_nm": 1.9, "refractive_index_at_589_nm_by_polarisation": {"at 14° from a": 1.69, "at 11° from c": 1.92, "along b": 2.1}, "birefringence_at_long_wavelengths": 0.191, "birefringence_at_589_nm": 0.41, "abbe_number": null, "onset_of_direct_absorption_at_1_per_μm_eV": 1.7, "onset_above_band_gap_eV": 0.21, "onset_of_direct_absorption_at_10_per_μm_eV": 1.95, "direct_absorption_at_589_nm_per_μm": 4.9, "efficiency_of_an_ideal_solar_cell_0.5_μm_thick_by_direct_absorption_percent": 23.8}, "ground_state": {"method": "r²SCAN+U+rVV10", "program": "dft", "energy_above_hull_meV_per_atom": 58, "magnetic_order": "antiferromagnetic", "kind_of_order_is_decided_in_this_method": false}, "notes_on_the_results": {"notes": ["Every transition is moved up by 0.77 eV, which makes the least direct gap 1.49 eV, as in HSE06. That is also its band gap.", "The transition across r²SCAN+U+rVV10's least direct gap is forbidden or nearly so: its Kane energy 2|p|²/m is under 0.01 eV. No transition at that point up to 3.0 eV higher has a mean Kane energy of 1 eV.", "Some polarisation reaches 1 per μm at 1.56 eV, and at 1.89 eV all of them do, a spread of 0.33 eV. The first polarisation lies at 28° from c and the last at 23° from c, 50° apart. In between, the strongest absorption falls back to 0.10 per μm, at 1.65 eV.", "Up to 8 eV, the mean ε₂, smoothed by 0.1 eV, has 6 peaks, of which the lowest in energy and the most prominent are 1.2 at 2.0 eV, 1.7 at 2.4 eV, 3.6 at 5.7 eV and 3.2 at 6.9 eV.", "Light of 589 nm lies above the direct gap, so the index there is the real part of a complex one, which we haven't tested and which can change fast with the wavelength. The mean index doesn't rise from 656 nm to 486, where it is 2.32 and 1.72, so it has no Abbe number.", "Sunlight (AM1.5G) offers 29.3 mA/cm² above the band gap of 1.49 eV, of which a film 500 nm thick on a mirror, with no reflection at its front, absorbs 21.8. With only the radiative loss of a perfect absorber with that gap, a film's efficiency would be 23.8%. That is as uncertain as the absorption near the edge.", "The shift exceeds the gap that it corrects, so the strength of the absorption near the edge is uncertain. Where that absorption is strong, the index is uncertain too, even at long wavelengths. In a magnet one shift for all transitions is crude, and those within an ion's own shell, which colour many such crystals, are missing.", "The remaining notes are on the crystal's structure and ground state.", "The crystal's relaxation began in space group P312 with 9 atoms in the primitive cell, and didn't keep that symmetry.", "The magnetic order is undecided, since the states that were compared may fill their orbitals differently.", "The gap in r²SCAN+U+rVV10 may be too narrow, but a U on Mo or W can also open a gap in a crystal that is really a metal."]}, "run_times": {"this_property": ["HSE06 single point with band energies (18 atoms, 12 k-points, bands at 4 k-points, spin-polarised): 2.2 min on 16 vCPUs (Intel Xeon).", "r²SCAN+U+rVV10 single point with independent-particle optics (18 atoms, 75 k-points, 196 bands, k·p interpolation between the k-points, spin-polarised): 2.6 min on 16 vCPUs (Intel Xeon).", "r²SCAN+U+rVV10 single point with independent-particle optics (18 atoms, 75 k-points, 1 k-point for the optics, 40 empty bands, spin-polarised): 2.5 min on 16 vCPUs (Intel Xeon).", "Together these used 1.9 vCPU-hours."]}}